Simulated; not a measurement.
{"formula": "Tl3Cr2HfSe6", "space_group": "C2/m", "property": "plasma frequency and Fermi velocity", "method": {"name": "r²SCAN", "program": "The DFT code and BoltzTraP2 26.3.1", "known_error": "In our tests on 28 metals, its plasma frequencies missed the measured ones by 13% in the median and were mostly too high, most of all in the magnets Fe and FeSn, at 1.7 and 2.6 times the measured."}, "notes": ["BoltzTraP2 interpolated the bands from 1482 irreducible k-points. The sums over the Fermi surface are at 300 K, without spin–orbit coupling. The plasma frequency is Drude's, unscreened. All electrons are taken to have one mean free path λ, which isn't calculated. Correlations that make electrons heavier are left out.", "These are the figures of the magnetic order that is given, and can change much with that order.", "The remaining notes are on the crystal's structure and ground state.", "Without a U, r²SCAN can turn an insulating sulfide or selenide with moments into a metal, as r²SCAN did GaV₄S₈ in our tests, though most such metals had no gap in HSE06 either.", "r²SCAN can give a metal moments that are too large, or that the real one lacks, and can choose the wrong order.", "r²SCAN puts the magnetic metals Cr, Fe and Co too low in energy beside many of their compounds, so this crystal's energy above the hull may be too high."], "structure": {"cell": {"a": 6.528, "b": 11.309, "c": 8.348, "beta": 105.15}, "sites": [["Tl", "2a", 0, 0, 0], ["Tl", "4g", 0, 0.3339, 0], ["Cr", "4h", 0, 0.1664, 0.5], ["Hf", "2d", 0, 0.5, 0.5], ["Se", "4i", 0.2165, 0, 0.6802], ["Se", "8j", 0.232, 0.3279, 0.6806]], "relaxed_in": "r²SCAN", "starting_structure": "a calculated one from the Alexandria database"}, "values": {"plasma_frequency_eV": 1.73, "rms_fermi_velocity_1e5_m_per_s": 3.76, "resistivity_times_mean_free_path_1e-16_ohm_m2": 67.2, "lowest_plasma_frequency_eV": 1.29, "highest_plasma_frequency_eV": 1.92, "resistivity_times_mean_free_path_along_best_axis_1e-16_ohm_m2": 56.8, "resistivity_times_mean_free_path_along_worst_axis_1e-16_ohm_m2": 104, "spin_polarisation_of_current_percent": 94}, "ground_state": {"method": "r²SCAN", "program": "dft", "energy_above_hull_meV_per_atom": 17, "magnetic_order": "ferromagnetic"}, "notes_on_the_results": {"notes": ["The plasma frequency is 1.92 eV at 5° from a, 1.90 along b and 1.29 at 5° from the normal to the ab plane, with a root mean square of 1.73.", "The resistivity times λ is 56.8 × 10⁻¹⁶ Ω m² at 6° from a, 57.3 along b and 104 at 6° from the normal to the ab plane, with a harmonic mean of 67.2.", "The mean plasma frequency is 1.70 eV for the majority spin and 0.30 eV for the minority spin, which add in squares. In these sums the two spins have 0.17 and 0.03 states per eV and atom, with root-mean-square velocities of 3.98 and 1.77 × 10⁵ m/s. With one relaxation time, the current's spin polarisation is 94%, in favour of the majority spin."]}, "run_times": {"this_property": ["r²SCAN single point with band energies, 9 runs (12 atoms, 384 k-points, spin-polarised): from 2.8 min to 6.3 min (both of those: bands at 320 k-points) on 16 vCPUs, summing to 41 min.", "BoltzTraP2, band interpolation and Boltzmann transport, 4 runs (12 atoms, 5 bands): from 2 s (196 irreducible k-points) to 13 s (1,482 irreducible k-points) on 4 vCPUs, summing to 21 s.", "Together these used 11 vCPU-hours."]}}